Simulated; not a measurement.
{"formula": "V6MoCr", "space_group": "Cmmm", "property": "plasma frequency and Fermi velocity", "method": {"name": "r²SCAN", "program": "The DFT code and BoltzTraP2 26.3.1", "known_error": "In our tests on 28 metals, its plasma frequencies missed the measured ones by 13% in the median and were mostly too high, most of all in the magnets Fe and FeSn, at 1.7 and 2.6 times the measured."}, "notes": ["BoltzTraP2 interpolated the bands from 2904 irreducible k-points. The sums over the Fermi surface are at 300 K, without spin–orbit coupling. The plasma frequency is Drude's, unscreened. All electrons are taken to have one mean free path λ, which isn't calculated. Correlations that make electrons heavier are left out.", "These are the figures of the magnetic order that is given, and can change much with that order.", "The remaining notes are on the crystal's structure and ground state.", "r²SCAN puts the magnetic metals Cr, Fe and Co too low in energy beside many of their compounds, so one that has been made can seem unstable, most of all where that element is among its competing phases.", "r²SCAN can give a metal moments that are too large, or that the real one lacks, and can choose the wrong order."], "values": {"plasma_frequency_eV": 4.73, "rms_fermi_velocity_1e5_m_per_s": 3.17, "resistivity_times_mean_free_path_1e-16_ohm_m2": 7.63, "lowest_plasma_frequency_eV": 3.3, "highest_plasma_frequency_eV": 6.13, "resistivity_times_mean_free_path_along_best_axis_1e-16_ohm_m2": 4.77, "resistivity_times_mean_free_path_along_worst_axis_1e-16_ohm_m2": 13.8}, "structure": {"cell": {"a": 6.008, "b": 8.62, "c": 4.137}, "sites": [["V", "4e", 0.25, 0.25, 0], ["V", "4h", 0.2523, 0, 0.5], ["V", "4j", 0, 0.2554, 0.5], ["Mo", "2a", 0, 0, 0], ["Cr", "2b", 0.5, 0, 0]], "relaxed_in": "r²SCAN", "starting_structure": "a calculated one from the Alexandria database"}, "ground_state": {"method": "r²SCAN", "program": "dft", "energy_above_hull_meV_per_atom": 35, "magnetic_order": "antiferromagnetic"}, "notes_on_the_results": {"notes": ["The plasma frequency is 6.13 eV along a, 4.32 along c and 3.30 along b, with a root mean square of 4.73. On their own k-mesh, these sums have 1.15 states per eV and atom at the Fermi level.", "The resistivity times λ is 4.77 × 10⁻¹⁶ Ω m² along a, 8.96 along c and 13.8 along b, with a harmonic mean of 7.63."]}, "run_times": {"this_property": ["r²SCAN single point with band energies, 17 runs (16 atoms, 432 k-points, spin-polarised): from 33 s (bands at 177 k-points) to 92 s (bands at 320 k-points) on 16 vCPUs (AMD EPYC), summing to 17 min.", "BoltzTraP2, band interpolation and Boltzmann transport, 5 runs (16 atoms, 36 bands): from 11 s (72 irreducible k-points) to 1.8 min (2,904 irreducible k-points) on 4 vCPUs (AMD EPYC), summing to 2.8 min.", "Together these used 4.8 vCPU-hours."]}}